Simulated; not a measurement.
{"formula": "BaInNbO5", "space_group": "C2/c", "property": "spin–orbit splittings at the band edges", "method": {"name": "r²SCAN with spin–orbit coupling", "program": "dft", "known_error": "In our tests on 11 semiconductors with no atom heavier than tellurium, r²SCAN's split-off energies were typically 5% under the measured ones (in Carrier and Wei, arXiv:cond-mat/0403409), while its gaps are usually too narrow, and its spin splittings have had only one test against measurement (Sakano et al., arXiv:1205.3005)."}, "notes": ["The bands, and so the gap, were made self-consistent with spin–orbit coupling, with no atom moved.", "The crystal has an inversion, which with time reversal keeps every level twofold, so no band's spins are split.", "Coordinates of k are in the reciprocal axes of the conventional cell.", "The remaining notes are on the crystal's structure and ground state.", "In a wide-gap oxide of Ti, V, Nb, Ta, Mo or W, the gap in r²SCAN is typically 0 to 15% below the measured edge of absorption, by our tests."], "values": {"r²SCAN_gap_without_the_coupling_eV": 3.06, "r²SCAN_gap_with_the_coupling_eV": 3.06, "valence_top_at": "near k = (0.22, 0, −0.08)", "conduction_bottom_at": "Γ", "valence_spin_splitting_meV": 0, "valence_spin_splitting_coefficient_α_eV_Å": 0, "conduction_spin_splitting_meV": 0, "conduction_spin_splitting_coefficient_α_eV_Å": 0}, "structure": {"cell": {"a": 7.225, "b": 9.796, "c": 7.72, "beta": 113.23}, "sites": [["Ba", "4e", 0, 0.3269, 0.25], ["In", "4e", 0, 0.6913, 0.25], ["Nb", "4a", 0, 0, 0], ["O", "4e", 0, 0.0469, 0.25], ["O", "8f", 0.0943, 0.1912, 0.5829], ["O", "8f", 0.2146, 0.4414, 0.9186]], "relaxed_in": "r²SCAN", "starting_structure": "a guess, made by putting other elements into a known structure and scaling its cell"}, "ground_state": {"method": "r²SCAN", "program": "dft", "energy_above_hull_meV_per_atom": 108, "magnetic_order": "none"}, "notes_on_the_results": {"notes": ["Without the coupling, neither edge is a threefold level that lies clear of the other bands, so no split-off energy is given."]}, "run_times": {"this_property": ["r²SCAN+SOC single point with band energies (16 atoms, 45 k-points, with a search for the band edges over many further k-points): 15 s on 16 vCPUs (AMD EPYC)."]}}